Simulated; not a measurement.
{"formula": "TaO2", "space_group": "P2_1/c", "property": "elastic stiffness", "method": {"name": "r²SCAN, from the stresses under strains of about 1% with the atoms relaxed, at 0 K", "program": "dft", "known_error": "In our tests of r²SCAN on semiconductors and insulators without moments, the bulk modulus was typically 6% from the measured one (167 crystals), and the shear modulus 4%, mostly too high (57). The strained cells have tetrahedra with Blöchl's correction."}, "notes": ["The constants are the independent ones, in Voigt's notation, with x along a and y in the plane of a and b.", "The first three moduli are a polycrystal's, as Hill's means of Reuss's and Voigt's bounds, and they give the sound speeds and the Debye temperature. The hydrostatic bulk modulus is a single crystal's, in the limit of zero pressure. The minimum conductivity is Cahill's estimate of what vibrations alone would carry in the same solid fully disordered, at high temperature, and isn't the crystal's.", "An elastically stable crystal can still have unstable vibrations.", "The values leave out spin–orbit coupling."], "caution": "The crystal's structure or ground state is in some doubt; see the notes after the results.", "structure": {"cell": {"a": 5.687, "b": 4.851, "c": 5.69, "beta": 116.92}, "sites": [["Ta", "4e", 0.2314, 0.0211, 0.2188], ["O", "4e", 0.126, 0.7295, 0.4047], ["O", "4e", 0.4053, 0.1982, 0.6078]], "relaxed_in": "r²SCAN", "starting_structure": "a calculated one from the Open Quantum Materials Database"}, "values": {"bulk_modulus_GPa": 254, "shear_modulus_GPa": 95.5, "young_modulus_GPa": 254, "poisson_ratio": 0.33, "elastically_stable": true, "elastic_constants_GPa": {"C11": 387, "C12": 212, "C13": 190, "C22": 330, "C23": 190, "C33": 407, "C44": 118, "C55": 96.9, "C66": 99.0, "C15": 38.1, "C25": 0.7, "C35": 26.7, "C46": -6.2}, "density_g_per_cm3": 10.1, "hydrostatic_bulk_modulus_GPa": 251, "bulk_modulus_bounds_GPa": [251, 256], "shear_modulus_bounds_GPa": [92.6, 98.4], "universal_anisotropy_index": 0.33, "bulk_over_shear_modulus": 2.66, "young_moduli_along_x_y_z_GPa": [225, 184, 277], "linear_compressibilities_along_x_y_z_per_TPa": [1.22, 1.55, 1.22], "longitudinal_sound_speed_km_per_s": 6.14, "transverse_sound_speed_km_per_s": 3.07, "mean_sound_speed_km_per_s": 3.45, "debye_temperature_K": 453, "minimum_lattice_thermal_conductivity_W_per_m_K": 1.3}, "measured": ["Measured on TaO2 (phase not stated): density 10 g/cm³ (tetragonal).", "Measured on TaO2 (tetragonal, P42/mnm): density 10 g/cm³ (298 K)."], "ground_state": {"method": "r²SCAN", "program": "dft", "energy_above_hull_meV_per_atom": 40, "magnetic_order": "none"}, "notes_on_the_results": {"notes": ["The remaining notes are on the crystal's structure and ground state.", "In r²SCAN, a gap as narrow as this crystal's is often half the real one, or less."]}, "run_times": {"this_property": ["r²SCAN relaxation in a fixed cell for the elastic constants, 9 runs (12 atoms, 2,016 k-points): from 25 s (2 steps) to 2.4 min (6 steps) on 16 vCPUs, summing to 8.6 min.", "r²SCAN single point for the elastic constants (12 atoms, 2,016 k-points): 18 s on 16 vCPUs (AMD EPYC).", "Together these used 2.4 vCPU-hours."]}}